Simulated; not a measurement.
{"material": "amorphous Hf₈₃Al₁₇ oxide", "family": "amorphous high-κ oxides", "design": {"base": "Hf", "second": "Al", "second_percent": 17, "third": null, "third_percent": 0, "fourth": null, "fourth_percent": 0, "nitrogen": 0}, "nominal_atomic_percent": {"Al": 5.83, "Hf": 28.47, "O": 65.69}, "method": "One cell of this glass, which learned potentials quenched from the melt and DFT then relaxed. One cell's values scatter about the glass's. Springs kept the hot anions from pairing. So fast a quench leaves more disorder than a real glass has, and the composition may really crystallise or unmix. VASP then calculated the cells in r²SCAN+rVV10 at one k-point, without spin. A cell counts as relaxed if no force is over 0.15 eV/Å. A learned potential proposes how the ions follow a strain or a field, and directions in which it slides are pinned. That can leave one cell's modulus a fifth too high. The moduli are Voigt's averages, an upper bound. Neighbours are counted within 1.32 times the cation's usual distance to its three nearest anions, and their means are over the cations. The mean bond length averages each kind of bond's median. The formation energy is from the elements' crystals and molecules, whose runs had their own cutoff and k-meshes, with no correction. The electrons' responses are plain r²SCAN's. The spectrum is of independent electrons on a finer mesh, with the empty bands raised by HSE06's shift. Tauc's line is fitted where α is 30,000 to 200,000 per cm, and no gap is given where it ends well below the cells' lowest transitions. The index is at 633 nm, from ε∞ in a finite field, with that spectrum's dispersion.", "check_against_measurements": {"summary": "Against measurements on dense films and bulk glasses of oxides and oxynitrides, this method's mean error, and its root-mean-square error in a change, were: density 1% low and 5% (45 cases); Young's modulus 18% low and 21% (29 cases); index 1% high and 3% (34 cases); dielectric constant κ 3% low and 37% (76 cases); Tauc gap 13% low and 23% (31 cases, and 1 with no value). Over amorphous materials of all sorts, they were 1% high and 2% for 50 bond lengths, and 1% high and 13% for 53 coordination numbers. No formation energy or thermal conductivity was compared.", "properties": {"density": {"bar": "met", "least_change_taken_as_resolved": "12%"}, "Young's modulus": {"bar": "missed, with an error in a change of 21% (23% among films), against a bar of 11% and 64% for predicting no change", "least_change_taken_as_resolved": "26%"}, "refractive index": {"bar": "missed, with an error in a change of 4.1% among films, against a bar of 3.5% and 19% for predicting no change", "least_change_taken_as_resolved": "7%"}, "dielectric constant κ": {"bar": "missed, with an error in a change of 37% (45% among films), against a bar of 15% and 90% for predicting no change", "least_change_taken_as_resolved": "57%"}, "Tauc gap": {"bar": "missed, with an error in a change of 23%, against a bar of 9% and 39% for predicting no change", "least_change_taken_as_resolved": "26%"}, "mean bond length": {"bar": "missed, with an error in a change of 2.7% among films, against a bar of 2% and 22% for predicting no change", "least_change_taken_as_resolved": "4%"}, "mean coordination number": {"bar": "missed, with an error in a change of 13% (15% among films), against a bar of 10% and 69% for predicting no change", "least_change_taken_as_resolved": "17%"}}}, "atoms_in_the_cell": {"Al": 6, "Hf": 29, "O": 67}, "density_g_per_cm3": 8.851, "youngs_modulus_gpa": 185.146, "mean_coordination": 6.371, "mean_bond_length_angstrom": 2.088, "formation_energy_ev_per_atom": -3.663, "static_dielectric_constant": 16.496, "refractive_index": 2.051, "tauc_gap_ev": 5.457, "bulk_modulus_gpa": 160.017, "shear_modulus_gpa": 70.82, "electronic_dielectric_constant": 4.092, "hse06_gap_between_levels_at_gamma_ev": 5.323, "failures": [], "structure_from_the_learned_potential": {"cubic_cell_side_angstrom": 10.647, "positions_angstrom": {"Al": [[10.236, 5.306, 10.573], [4.414, 4.179, 8.792], [0.494, 7.012, 2.341], [2.297, 2.142, 4.565], [4.847, 2.484, 6.702], [5.329, 4.905, 0.677]], "Hf": [[0.041, 0.628, 6.725], [6.033, 2.48, 3.24], [3.246, 4.31, 2.605], [10.076, 5.643, 7.421], [5.592, 0.806, 9.19], [1.834, 6.467, 5.078], [7.089, 4.439, 5.903], [0.597, 2.611, 1.476], [2.952, 9.532, 4.578], [2.302, 6.178, 10.112], [8.415, 9.072, 8.621], [3.447, 7.612, 2.094], [8.87, 2.837, 9.012], [4.631, 8.316, 9.111], [10.329, 3.984, 4.598], [7.969, 7.815, 1.409], [1.536, 8.637, 7.534], [7.625, 1.13, 5.913], [8.188, 4.695, 1.998], [0.342, 9.697, 0.633], [8.29, 0.977, 0.937], [3.464, 1.04, 1.981], [7.254, 5.843, 9.259], [6.018, 6.623, 3.617], [8.223, 7.748, 5.723], [2.54, 0.647, 9.46], [9.04, 9.922, 3.58], [1.778, 3.333, 7.356], [5.771, 9.755, 3.216]], "O": [[0.303, 6.264, 9.298], [6.566, 6.394, 5.558], [9.031, 5.506, 5.627], [1.345, 7.947, 0.863], [1.711, 10.24, 6.216], [7.597, 2.647, 1.873], [9.252, 10.03, 10.298], [2.728, 4.77, 8.318], [1.836, 7.921, 3.487], [6.756, 4.494, 3.665], [0.715, 2.326, 5.659], [0.832, 4.187, 0.283], [3.789, 4.899, 10.451], [9.79, 3.673, 2.643], [1.425, 3.323, 3.473], [5.994, 8.052, 1.945], [7.687, 9.877, 1.855], [4.173, 0.786, 0.017], [1.239, 1.581, 8.246], [0.951, 4.789, 6.107], [3.896, 2.458, 3.578], [5.093, 3.545, 1.757], [2.593, 2.773, 1.333], [4.655, 5.875, 2.215], [8.565, 7.124, 7.738], [9.48, 0.453, 5.163], [3.242, 5.279, 4.391], [6.379, 9.598, 9.307], [9.901, 8.561, 2.135], [5.496, 0.839, 2.155], [7.699, 9.496, 6.741], [3.187, 2.503, 6.082], [7.217, 8.644, 4.175], [3.879, 10.134, 8.434], [0.539, 7.145, 6.702], [10.234, 9.504, 7.702], [8.7, 4.502, 10.353], [6.869, 5.844, 0.769], [3.64, 9.652, 2.33], [7.302, 1.629, 9.88], [6.074, 2.599, 5.315], [2.129, 0.608, 3.674], [3.928, 7.582, 0.139], [6.041, 1.226, 7.287], [7.252, 0.622, 3.98], [1.595, 0.662, 0.746], [9.734, 8.491, 4.768], [8.039, 4.495, 7.848], [9.799, 2.074, 10.645], [2.158, 5.924, 1.717], [4.666, 10.439, 4.768], [8.136, 7.583, 10.082], [8.924, 1.379, 7.607], [10.504, 3.777, 8.198], [0.331, 5.889, 3.807], [4.494, 7.965, 3.923], [7.974, 6.508, 2.995], [2.816, 8.029, 5.992], [9.749, 6.17, 1.355], [5.351, 4.152, 7.146], [2.823, 7.464, 8.595], [5.754, 6.86, 8.505], [4.042, 2.36, 8.542], [5.973, 4.303, 9.703], [9.983, 0.594, 2.135], [1.422, 9.651, 9.459], [8.559, 3.005, 5.387]]}}, "structure_relaxed_by_dft": {"cubic_cell_side_angstrom": 10.634, "positions_angstrom": {"Al": [[10.204, 5.308, 10.563], [4.414, 4.186, 8.783], [0.502, 7.005, 2.348], [2.296, 2.134, 4.557], [4.839, 2.471, 6.698], [5.332, 4.888, 0.678]], "Hf": [[0.033, 0.627, 6.717], [6.032, 2.469, 3.246], [3.254, 4.307, 2.609], [10.067, 5.635, 7.408], [5.572, 0.792, 9.179], [1.845, 6.461, 5.084], [7.08, 4.436, 5.896], [0.598, 2.617, 1.47], [2.958, 9.519, 4.583], [2.27, 6.157, 10.122], [8.392, 9.06, 8.602], [3.455, 7.615, 2.082], [8.843, 2.837, 8.997], [4.601, 8.292, 9.077], [10.321, 3.974, 4.593], [7.972, 7.807, 1.415], [1.521, 8.631, 7.528], [7.606, 1.108, 5.913], [8.173, 4.689, 2.002], [0.339, 9.688, 0.625], [8.277, 0.981, 0.935], [3.471, 1.043, 1.974], [7.238, 5.835, 9.248], [5.992, 6.604, 3.615], [8.232, 7.725, 5.693], [2.525, 0.657, 9.458], [9.037, 9.917, 3.578], [1.776, 3.323, 7.348], [5.778, 9.748, 3.207]], "O": [[0.27, 6.267, 9.285], [6.561, 6.388, 5.551], [9.022, 5.505, 5.612], [1.345, 7.925, 0.856], [1.701, 10.227, 6.206], [7.589, 2.653, 1.868], [9.235, 10.01, 10.282], [2.715, 4.763, 8.316], [1.849, 7.915, 3.493], [6.744, 4.484, 3.664], [0.716, 2.321, 5.644], [0.838, 4.213, 0.272], [3.802, 4.921, 10.434], [9.782, 3.668, 2.639], [1.436, 3.324, 3.466], [5.997, 8.038, 1.957], [7.682, 9.867, 1.848], [4.164, 0.791, 0.019], [1.226, 1.571, 8.232], [0.958, 4.783, 6.1], [3.896, 2.448, 3.572], [5.083, 3.536, 1.762], [2.59, 2.78, 1.324], [4.651, 5.87, 2.2], [8.553, 7.126, 7.719], [9.467, 0.462, 5.152], [3.272, 5.277, 4.397], [6.354, 9.568, 9.279], [9.899, 8.546, 2.138], [5.506, 0.843, 2.137], [7.687, 9.498, 6.719], [3.185, 2.494, 6.069], [7.245, 8.661, 4.167], [3.855, 10.124, 8.432], [0.541, 7.134, 6.683], [10.213, 9.487, 7.691], [8.683, 4.494, 10.34], [6.865, 5.834, 0.776], [3.65, 9.648, 2.327], [7.294, 1.6, 9.863], [6.071, 2.59, 5.321], [2.128, 0.602, 3.671], [3.94, 7.591, 0.139], [6.019, 1.212, 7.283], [7.249, 0.633, 3.964], [1.592, 0.669, 0.748], [9.753, 8.493, 4.764], [8.032, 4.498, 7.836], [9.788, 2.085, 10.628], [2.16, 5.918, 1.727], [4.676, 10.441, 4.765], [8.115, 7.568, 10.07], [8.899, 1.375, 7.593], [10.487, 3.763, 8.175], [0.344, 5.884, 3.804], [4.494, 7.97, 3.92], [7.955, 6.508, 3.01], [2.829, 8.019, 6.001], [9.725, 6.167, 1.362], [5.352, 4.136, 7.147], [2.785, 7.451, 8.605], [5.718, 6.817, 8.494], [4.018, 2.357, 8.531], [5.98, 4.272, 9.702], [9.978, 0.596, 2.114], [1.402, 9.644, 9.453], [8.555, 3.009, 5.377]]}}, "run_times": ["melt and quench on the learned potential PET-MAD-S 1.6, 4 runs (99 to 102 atoms): 5,685 to 7,754 s each on 4 vCPUs (AMD EPYC).", "r²SCAN+rVV10 relaxation in VASP, 6 runs (99 to 102 atoms): 296 to 862 s each on 16 vCPUs (AMD EPYC, Intel Xeon).", "r²SCAN response to a field in VASP, 4 runs (99 to 102 atoms): 905 to 1,608 s each on 16 vCPUs (AMD EPYC, Intel Xeon).", "r²SCAN+rVV10 force constants in VASP, 4 runs (99 to 102 atoms): 499 to 977 s each on 16 vCPUs (AMD EPYC).", "r²SCAN+rVV10 elastic constants in VASP, 6 runs (99 to 102 atoms): 749 to 1,964 s each on 16 vCPUs (AMD EPYC, Intel Xeon).", "HSE06 levels in VASP, 4 runs (99 to 102 atoms): 165 to 291 s each on 16 vCPUs (AMD EPYC, Intel Xeon).", "r²SCAN optical spectrum in VASP, 4 runs (99 to 102 atoms): 588 to 995 s each on 16 vCPUs (AMD EPYC, Intel Xeon).", "melt and quench on the learned potential PET-MAD-S 1.6 (with VASP's single points, to correct its pressure), 2 runs (102 atoms): 5,303 to 6,461 s each on 4 vCPUs (Intel Xeon)."]}